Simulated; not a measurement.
{"formula": "C12H12N4O4Zn", "space_group": "P-1", "property": "effective masses", "method": {"name": "r²SCAN+rVV10 without spin–orbit coupling or phonons, as the bare bands' conductivity masses, averaged over each edge's carriers at 300 K", "program": "The DFT code and BoltzTraP2 26.3.1"}, "notes": ["A carrier's mass is the harmonic mean over directions.", "The distance to the next band is the least at one k-point, among the states within 0.1 eV of the edge.", "A density-of-states mass gives the effective density of states at 300 K, and can lie under the conductivity mass where a band isn't parabolic.", "Values are capped at 50 mₑ. A heavier mass is only rough, and the interpolation's noise can make it far too light.", "Coordinates of k are in the reciprocal axes of the conventional cell.", "The remaining notes are on the crystal's structure and ground state.", "The gap in r²SCAN+rVV10 is typically 20 to 30% too narrow, by our tests."], "caution": "Some of these results are doubtful; see the notes after them.", "structure": {"cell": {"a": 6.805, "b": 7.077, "c": 13.75, "alpha": 99.54, "beta": 91.65, "gamma": 93.16}, "sites": [["Zn", "2i", 0.2299, 0.3266, 0.2518], ["C", "2i", 0.0135, 0.9797, 0.6721], ["C", "2i", 0.0735, 0.6711, 0.6006], ["C", "2i", 0.1472, 0.0565, 0.6132], ["C", "2i", 0.2075, 0.7368, 0.5385], ["C", "2i", 0.2339, 0.9844, 0.0963], ["C", "2i", 0.246, 0.9339, 0.5438], ["C", "2i", 0.3018, 0.8211, 0.0413], ["C", "2i", 0.3948, 0.0083, 0.4793], ["C", "2i", 0.4027, 0.124, 0.8579], ["C", "2i", 0.4288, 0.4106, 0.9938], ["C", "2i", 0.4883, 0.7634, 0.0639], ["C", "2i", 0.48, 0.9618, 0.8068], ["O", "2i", 0.0343, 0.3885, 0.1314], ["O", "2i", 0.1077, 0.6006, 0.2542], ["O", "2i", 0.4246, 0.4329, 0.3664], ["O", "2i", 0.4591, 0.492, 0.7634], ["N", "2i", 0.0132, 0.5577, 0.1727], ["N", "2i", 0.0236, 0.2101, 0.3337], ["N", "2i", 0.3403, 0.0924, 0.1711], ["N", "2i", 0.4395, 0.4758, 0.6728], ["H", "2i", 0.0678, 0.927, 0.2751], ["H", "2i", 0.0415, 0.5191, 0.5994], ["H", "2i", 0.0897, 0.0336, 0.0811], ["H", "2i", 0.1743, 0.2108, 0.622], ["H", "2i", 0.208, 0.74, 0.982], ["H", "2i", 0.2839, 0.6347, 0.4875], ["H", "2i", 0.2591, 0.1658, 0.8364], ["H", "2i", 0.29, 0.4366, 0.9579], ["H", "2i", 0.3731, 0.1583, 0.474], ["H", "2i", 0.3791, 0.9239, 0.4048], ["H", "2i", 0.3986, 0.8709, 0.7459], ["H", "2i", 0.395, 0.3806, 0.0672]], "relaxed_in": "r²SCAN+rVV10", "starting_structure": "a measured one from the Crystallography Open Database"}, "values": {"electron_mass_mₑ": 5.8, "electron_masses_by_direction_mₑ": {"at 20° from the normal to the ac plane": 3.2, "at 19° from a": 5.5, "at 8° from the normal to the ab plane": 42}, "electron_density_of_states_mass_mₑ": 4.4, "effective_density_of_conduction_states_at_300_K_per_cm3": 2.3e+20, "conduction_bottom_at": "zone-boundary point k = (0, 0.5, −0.5)", "distance_to_the_next_conduction_band_eV": 0.0, "hole_mass_mₑ": 20, "hole_masses_by_direction_mₑ": {"at 2° from a": 7.7, "at 2° from b": "over 50", "normal to the ab plane": "over 50"}, "hole_density_of_states_mass_mₑ": 14, "effective_density_of_valence_states_at_300_K_per_cm3": 1.3e+21, "valence_top_at": "zone-boundary point k = (0.5, −0.5, 0.5)", "distance_to_the_next_valence_band_eV": 0.0}, "ground_state": {"method": "r²SCAN+rVV10", "program": "dft", "energy_above_hull_meV_per_atom": 365, "magnetic_order": "none"}, "notes_on_the_results": {"notes": ["Holes, whose edge lies at the zone-boundary point k = (0.5, −0.5, 0.5): 7.71 mₑ at 2° from a, 57 at 2° from b and 340 normal to the ab plane, with a harmonic mean of 20.0. Their density-of-states mass, with all bands and valleys, is 13.6 mₑ. At the edge's own wavevector, the next band lies 0.01 eV lower. Among the states within 0.1 eV of the edge, that vertical distance falls to zero."], "on_the_method": {"known_error": "We have no test on bands as narrow as its electrons' and holes', whose masses depend strongly on the functional, and whose real carriers often hop as small polarons."}}, "run_times": {"this_property": ["r²SCAN+rVV10 single point with band energies, 4 runs (66 atoms, 18 k-points): from 25 s (bands at 50 k-points) to 77 s (bands at 320 k-points) on 16 vCPUs (AMD EPYC), summing to 3.7 min.", "BoltzTraP2, band interpolation and Boltzmann transport (66 atoms, 8 bands, 174 irreducible k-points): 3 s on 4 vCPUs (AMD EPYC).", "Together these used 60 vCPU-minutes."]}}